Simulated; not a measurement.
{"material": "amorphous SiO₂/largely crystalline HfO₂ with an oxide layer of 75% Ag and 25% C", "family": "dipole layers between amorphous silica and largely crystalline hafnia", "design": {"dopant": "C", "codopant": "Ag", "share": 75}, "added_cations_1e14_per_cm2": {"Ag": 5.44, "C": 1.81}, "method": "Learned potentials made this structure. NEP89 quenched the two films, and PET-MAD relaxed them, and then, with every mass set to 25 u, melted the middle of the stack at 5000 K, held it at 3200 K for 4.5 ps, cooled it to 1400 K in 9 ps and then to 100 K, and relaxed it. r²SCAN at 500 eV (PAW, Γ point, dipole correction) then relaxed it for up to 12 steps, towards 0.12 eV/Å. Atoms tagged 0 stayed where the potentials put them, and those tagged 2 moved as one body. The undoped stacks' and crystalline oxides' values were calculated beforehand in the DFT code, with the same PAW files. A threshold shift is the vacuum step of a blank, which is the same stack with a layer of HfO₂, less this stack's. In trials with C alone, no chain of bonds joined the silica to the hafnia in 12 of 16 cells. The shift of such a cell is that of two separate faces with the oxide between them, and not of a bonded gate stack. About half of the carbon was free CO₂.", "check_against_measurements": "This method missed its check: for six elements, differences between mean shifts were 0.32 V off, where 0.25 was allowed and predicting no change gives 0.44. That supports a large change's direction, and not its size. The other quantities are unchecked. No measured shift was compared for Ag. No measured shift was compared for C.", "limits": "There is no silicon channel, gate metal or fixed charge, and the layer was put at the interface by hand. The potentials have no explicit long-range electrostatics. PET-MAD's energies favour large dipoles more than r²SCAN's do, so it probably exaggerates differences between layers. The slab's free faces can set its gap. The melt's height is fixed by an assumed volume for each oxide, which the added thickness mostly repeats.", "note": "This is one small glass. Its step scatters from glass to glass by 0.6 to 1.2 V, depending on the layer, so only the mean of many is a prediction. A state's shares are as the DFT code divides it among the atoms, and another division would give other shares.", "zero_of_the_shifts": "The blank only adds HfO₂ to HfO₂, which should shift nothing, yet its vacuum step lies 0.26 ± 0.05 V from that of the stack with no layer, for an unknown cause. So the zero of these shifts is unsure by about that much, and those from the blank were mostly more negative than the measured ones.", "threshold_shift_of_all_cells_V": {"mean": -0.906, "standard_error": 0.093, "cells": 125, "mean_from_the_stack_with_no_layer": -0.631}, "r2SCAN": {"vacuum_step_hafnia_less_silica_eV": 0.122, "slab_gap_eV": 2.269, "highest_filled_state_shares": {"Si": 0.03, "O": 0.51, "Hf": 0.0, "Ag": 0.45, "C": 0.0}, "lowest_empty_state_shares": {"Si": 0.04, "O": 0.43, "Hf": 0.04, "Ag": 0.46, "C": 0.03}, "threshold_shift_V": -0.743, "largest_force_left_eV_per_angstrom": 0.556, "dopants": {"Ag": {"effective_coordination_number": 3.59, "oxygen_bond_angstrom": 2.346, "share_of_its_oxygens_on_Si": 0.55, "share_of_its_oxygens_on_Hf": 0.45}, "C": {"effective_coordination_number": 2.46, "oxygen_bond_angstrom": 1.225, "share_of_its_oxygens_on_Si": 0.0, "share_of_its_oxygens_on_Hf": 0.4}}, "Si_O_Si_bridges": 42, "oxygens_on_one_Si": 12, "O_O_bonds": 0}, "structure_from_the_learned_potentials": {"cell_angstrom": [10.5, 10.5, 29.0], "elements": "Si O O Si Si O O O O Si O O O Si O Si O Si O O O O Si O Si Si Si Si O O Si O O O Si Si Si Si O O O O Si O O O Si O O O O O O O O Si O O O O O O O O O Si O Si O Si O Si O O O Hf O O Hf O Hf Hf Hf O O Hf Hf O Hf O O O Hf O Hf O O O O O Hf Hf O O Hf O Hf O O O O O O Hf Hf O O Hf O O O O O Hf O Hf O O O Hf O Hf O O O Hf Hf O O Hf O O O O Ag Ag O O Ag O C C O O O Ag Ag O Ag", "tags": "011110101110101011011100011100110011010010000101001111111101111000100001212211212121211222211211112122212211112111122122121122222212211212112121111111111111111", "positions_angstrom": [[6.169, 8.598, 8.498], [0.345, 10.325, 11.981], [9.693, 3.174, 9.766], [9.493, 0.496, 11.603], [9.435, 6.447, 11.695], [3.147, 6.063, 6.739], [0.466, 6.602, 11.155], [7.966, 6.501, 5.995], [5.605, 8.024, 9.92], [7.994, 8.679, 13.008], [7.977, 9.049, 14.578], [3.481, 0.656, 8.158], [6.197, 5.805, 11.343], [1.668, 5.991, 7.429], [6.565, 8.148, 12.494], [1.436, 3.488, 6.129], [3.617, 9.822, 12.777], [3.269, 0.787, 13.404], [7.749, 8.847, 8.689], [0.974, 2.529, 16.014], [5.014, 1.24, 10.179], [2.276, 8.435, 10.892], [9.06, 3.06, 6.475], [9.16, 4.525, 7.12], [2.323, 1.757, 8.346], [8.917, 3.371, 11.196], [6.195, 4.256, 11.829], [1.152, 7.637, 10.089], [2.502, 4.258, 5.116], [5.231, 5.897, 5.339], [8.958, 7.985, 9.28], [7.308, 3.45, 10.97], [0.892, 1.212, 8.868], [1.892, 6.64, 8.908], [5.712, 7.346, 11.404], [2.132, 5.086, 19.265], [6.396, 6.218, 6.482], [3.017, 8.366, 12.372], [6.425, 4.864, 7.42], [9.197, 1.808, 7.509], [9.079, 7.373, 13.003], [5.918, 7.503, 7.338], [6.14, 3.351, 6.843], [2.119, 2.193, 6.794], [5.834, 2.175, 7.912], [2.939, 2.739, 9.565], [3.899, 4.96, 5.766], [4.201, 7.28, 11.996], [10.445, 3.09, 5.535], [4.702, 3.563, 6.094], [2.22, 7.757, 13.624], [4.252, 1.219, 14.617], [9.262, 4.844, 11.889], [9.275, 2.09, 12.127], [5.504, 7.915, 15.887], [3.978, 2.33, 10.8], [4.729, 3.728, 11.236], [9.139, 0.653, 9.975], [7.493, 2.953, 5.96], [2.321, 0.546, 16.679], [8.474, 7.234, 10.637], [10.478, 8.573, 9.461], [1.787, 0.838, 14.07], [9.209, 6.753, 8.326], [0.376, 6.528, 6.508], [5.028, 0.92, 8.577], [8.278, 10.018, 12.161], [9.854, 1.72, 8.991], [5.696, 10.062, 8.077], [9.309, 6.097, 6.878], [1.32, 4.409, 7.489], [1.145, 1.001, 15.534], [7.263, 10.142, 22.066], [5.285, 5.839, 16.633], [2.009, 2.406, 23.831], [5.513, 3.777, 22.356], [5.191, 3.548, 20.013], [0.027, 0.642, 18.602], [3.765, 6.361, 23.459], [2.079, 8.97, 20.191], [2.013, 3.776, 22.358], [3.718, 7.69, 19.572], [9.012, 9.028, 22.359], [0.686, 5.504, 14.791], [5.515, 5.216, 23.882], [8.227, 10.456, 15.943], [10.487, 7.747, 19.77], [7.261, 7.616, 21.875], [0.265, 6.363, 23.459], [0.26, 7.615, 21.874], [9.012, 7.657, 23.832], [5.714, 3.108, 16.513], [1.761, 9.95, 18.424], [5.514, 10.466, 23.882], [5.157, 4.37, 18.138], [5.332, 8.874, 20.138], [3.278, 1.806, 12.136], [9.004, 3.537, 20.204], [2.01, 7.656, 23.834], [7.441, 0.822, 19.214], [2.012, 9.027, 22.36], [7.264, 6.362, 23.458], [3.757, 7.615, 21.875], [3.226, 8.604, 17.89], [0.263, 1.113, 23.456], [0.263, 10.14, 22.068], [9.138, 1.536, 19.737], [3.646, 5.637, 18.784], [9.568, 2.691, 18.005], [6.174, 0.253, 16.616], [0.259, 2.364, 21.872], [7.982, 9.178, 17.451], [1.758, 6.492, 19.939], [8.888, 4.566, 18.376], [6.381, 9.816, 18.523], [9.013, 10.466, 23.882], [3.756, 2.364, 21.873], [4.543, 1.393, 16.604], [0.264, 4.892, 22.069], [2.013, 10.465, 23.883], [1.047, 4.589, 18.137], [5.51, 2.407, 23.828], [0.464, 8.498, 17.972], [1.126, 2.526, 17.992], [2.015, 5.214, 23.884], [3.763, 1.113, 23.457], [9.01, 2.407, 23.828], [3.763, 4.891, 22.069], [5.51, 7.657, 23.83], [9.013, 3.778, 22.356], [9.395, 6.313, 19.087], [7.264, 1.114, 23.455], [3.762, 10.14, 22.069], [10.296, 0.106, 15.652], [3.552, 2.899, 17.867], [5.512, 9.028, 22.358], [3.873, 2.043, 19.827], [7.258, 2.367, 21.872], [4.685, 0.637, 18.604], [7.206, 3.58, 15.239], [9.014, 5.216, 23.882], [9.157, 9.083, 20.294], [7.264, 4.893, 22.066], [6.985, 4.853, 18.605], [0.409, 9.063, 13.865], [0.508, 7.37, 16.178], [2.125, 1.268, 19.381], [6.46, 4.074, 13.412], [8.173, 7.069, 16.078], [8.39, 4.804, 16.263], [1.378, 5.071, 13.961], [5.459, 7.109, 16.832], [7.981, 1.847, 15.246], [5.6, 7.527, 18.083], [2.268, 3.736, 20.166], [3.127, 8.231, 15.61], [3.295, 5.431, 10.464], [2.034, 4.607, 13.134], [7.103, 6.758, 19.896]]}, "structure_after_r2SCAN": {"cell_angstrom": [10.5, 10.5, 29.0], "elements": "Si O O Si Si O O O O Si O O O Si O Si O Si O O O O Si O Si Si Si Si O O Si O O O Si Si Si Si O O O O Si O O O Si O O O O O O O O Si O O O O O O O O O Si O Si O Si O Si O O O Hf O O Hf O Hf Hf Hf O O Hf Hf O Hf O O O Hf O Hf O O O O O Hf Hf O O Hf O Hf O O O O O O Hf Hf O O Hf O O O O O Hf O Hf O O O Hf O Hf O O O Hf Hf O O Hf O O O O Ag Ag O O Ag O C C O O O Ag Ag O Ag", "tags": "011110101110101011011100011100110011010010000101001111111101111000100001212211212121211222211211112122212211112111122122121122222212211212112121111111111111111", "positions_angstrom": [[6.169, 8.598, 8.498], [0.265, 10.347, 11.848], [9.761, 3.183, 9.755], [9.39, 0.519, 11.56], [9.409, 6.501, 11.695], [3.147, 6.063, 6.739], [0.441, 6.662, 11.126], [7.966, 6.501, 5.995], [5.602, 8.072, 9.925], [7.935, 8.747, 13.071], [7.95, 9.152, 14.624], [3.481, 0.656, 8.158], [6.202, 5.876, 11.334], [1.668, 5.991, 7.429], [6.514, 8.192, 12.532], [1.436, 3.488, 6.129], [3.525, 9.868, 12.653], [3.197, 0.838, 13.26], [7.749, 8.847, 8.689], [0.545, 2.767, 15.41], [5.025, 1.261, 10.163], [2.284, 8.492, 10.754], [9.06, 3.06, 6.475], [9.16, 4.525, 7.12], [2.323, 1.757, 8.346], [8.91, 3.418, 11.137], [6.178, 4.292, 11.653], [1.136, 7.667, 10.026], [2.502, 4.258, 5.116], [5.231, 5.897, 5.339], [8.959, 7.996, 9.266], [7.322, 3.554, 10.775], [0.892, 1.212, 8.868], [1.892, 6.64, 8.908], [5.691, 7.404, 11.413], [1.434, 5.494, 18.868], [6.396, 6.218, 6.482], [2.954, 8.408, 12.258], [6.425, 4.864, 7.42], [9.197, 1.808, 7.509], [9.008, 7.409, 13.002], [5.918, 7.503, 7.338], [6.14, 3.351, 6.843], [2.119, 2.193, 6.794], [5.834, 2.175, 7.912], [2.935, 2.775, 9.499], [3.899, 4.96, 5.766], [4.164, 7.328, 11.959], [10.445, 3.09, 5.535], [4.702, 3.563, 6.094], [2.051, 7.736, 13.378], [4.14, 1.21, 14.509], [9.253, 4.884, 11.84], [9.164, 2.118, 12.084], [4.905, 8.117, 15.544], [3.994, 2.394, 10.705], [4.73, 3.81, 11.03], [9.053, 0.686, 9.931], [7.493, 2.953, 5.96], [1.954, 0.878, 16.394], [8.463, 7.271, 10.622], [10.468, 8.604, 9.399], [1.672, 0.974, 13.77], [9.209, 6.753, 8.326], [0.376, 6.528, 6.508], [5.028, 0.92, 8.577], [8.195, 10.049, 12.142], [9.854, 1.72, 8.991], [5.696, 10.062, 8.077], [9.309, 6.097, 6.878], [1.32, 4.409, 7.489], [0.895, 1.212, 15.14], [6.157, 10.386, 21.639], [4.391, 6.132, 16.423], [0.903, 2.65, 23.405], [4.407, 4.022, 21.929], [4.22, 3.758, 19.702], [-1.098, 0.621, 17.84], [2.659, 6.606, 23.032], [0.952, 9.351, 19.692], [0.907, 4.02, 21.932], [2.839, 8.052, 19.185], [7.906, 9.272, 21.932], [0.31, 5.473, 14.307], [4.41, 5.46, 23.456], [8.127, 10.521, 16.168], [9.547, 8.045, 19.3], [6.156, 7.86, 21.448], [-0.841, 6.607, 23.032], [-0.846, 7.859, 21.448], [7.907, 7.902, 23.405], [5.213, 3.248, 16.351], [0.782, 10.22, 17.806], [4.409, 10.71, 23.455], [4.382, 4.635, 17.836], [4.399, 9.139, 19.841], [3.304, 1.907, 12.048], [8.01, 3.697, 19.812], [0.904, 7.9, 23.407], [7.151, 1.054, 19.148], [0.906, 9.271, 21.933], [6.159, 6.607, 23.031], [2.652, 7.859, 21.449], [2.303, 8.873, 17.473], [-0.843, 1.358, 23.03], [-0.843, 10.385, 21.642], [8.867, 1.888, 19.415], [3.01, 5.989, 18.726], [9.382, 3.146, 17.851], [5.855, 0.448, 16.753], [-0.847, 2.609, 21.446], [7.314, 9.085, 17.339], [0.875, 6.859, 19.462], [8.088, 4.729, 18.092], [6.041, 10.0, 18.616], [7.907, 10.71, 23.455], [2.65, 2.609, 21.446], [4.21, 1.449, 16.506], [-0.841, 5.136, 21.642], [0.908, 10.709, 23.456], [0.901, 5.122, 17.373], [4.404, 2.652, 23.401], [-0.439, 8.65, 17.448], [0.808, 3.115, 17.337], [0.91, 5.459, 23.457], [2.657, 1.358, 23.03], [7.904, 2.652, 23.401], [2.657, 5.135, 21.642], [4.405, 7.901, 23.403], [7.907, 4.023, 21.93], [8.788, 6.405, 18.632], [6.158, 1.358, 23.028], [2.656, 10.385, 21.642], [10.185, 0.174, 15.416], [2.924, 3.105, 17.521], [4.406, 9.273, 21.931], [2.961, 2.227, 19.461], [6.152, 2.611, 21.445], [4.11, 0.913, 18.557], [6.786, 3.456, 15.092], [7.908, 5.46, 23.455], [7.91, 9.08, 19.843], [6.158, 5.138, 21.64], [6.181, 5.104, 18.291], [0.264, 9.1, 13.744], [-0.041, 7.078, 16.032], [1.068, 1.61, 18.835], [6.317, 3.95, 13.216], [7.53, 7.154, 16.086], [7.797, 4.855, 16.014], [1.184, 4.985, 13.722], [4.693, 7.41, 16.548], [7.711, 1.82, 15.351], [4.731, 7.894, 17.776], [1.228, 4.089, 19.648], [2.444, 8.288, 15.404], [3.013, 5.459, 10.898], [2.05, 4.49, 13.124], [6.202, 6.943, 19.514]]}, "run_times": ["melt and quench of 2 cells with the learned potential PET-MAD, 64 runs (159 atoms): 2,135 to 7,452 s each on 4 vCPUs (AMD EPYC, Intel Xeon).", "r²SCAN relaxation, 126 runs (159 atoms): 114 to 886 s each on 16 vCPUs (AMD EPYC, Intel Xeon).", "HSE06 single point, 4 runs (159 atoms): 567 to 666 s each on 16 vCPUs (AMD EPYC, Intel Xeon)."]}